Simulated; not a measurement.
{"molecule": "RhMeCl2", "what": "How dichloro(methyl)rhodium ionises, takes up an electron and breaks into ions, in the gas", "formula": "CH3Cl2Rh", "ligands": {"Me": "methyl"}, "about": "Each species is calculated as one molecule in vacuum, in its lowest form found. Molecules are chosen to fill series, and some have never been made.", "series": ["The ions of MMeCl2, in the gas", "The ions of RhCl2X, in the gas", "The ions of RhMe₃₋ₙClₙ, in the gas", "The ions of RhMeClₙ, in the gas", "Ions by the loss of Me from MMeCl2, in the gas", "Ions by the loss of X from RhCl2X, in the gas", "Ions by the loss of Me from RhMeClₙ, in the gas", "Ions by the loss of Cl from MMeCl2, in the gas", "Ions by the loss of Cl from RhCl2X, in the gas"], "method": {"program": "PySCF 2.15.1, with density fitting. Our own code converges most of its orbitals, by direct minimisation, moves the atoms, and does some of its sums in a faster order.", "structures": "Relaxed in ωB97X-D3(BJ) and def2-TZVP (def2-SVP on C and H past 12 atoms), with core potentials beyond Kr, and with diffuse s and p functions for an anion. Differences of its forces gave the harmonic vibrations. Hirshfeld's charges and spins rest on spherical, spin-restricted Hartree–Fock atoms in their ground configurations, with fractional fillings.", "search": "A neutral's shapes, conformers and spins were searched with the learned potential OrbMol-v2, and then with DFT. Each ion was relaxed in its likely spins, first in def2-SVP, from the neutral's structure, from forms that the potential proposed and, with up to 8 atoms, from stretched and bent ones. It's the lowest form that any start reached, even if its bonds changed. Other isomers weren't searched for, and may lie lower.", "energies": "Differences of single points on those structures, with all electrons and scalar relativity (X2C), in x2c-TZVPPall with diffuse s, p and d functions (on H, x2c-TZVPall with a diffuse s). Each electronic state is the lowest found in ωB97X-D3(BJ), and the other methods start from it. Open shells are unrestricted, and so is a singlet where that was found to lower it. The main method is ωB97M-V, whose VV10 term is added after convergence, and B2GP-PLYP is a double hybrid. Each species has the spin that is lowest in ωB97M-V, unless all three other functionals put another lower. PBE0, and r²SCAN more so, tend to spread a hole or an extra electron too widely, which makes such ions too stable. An anion counts only if it holds its electron, in ωB97M-V and at its own structure, since the energy of one that doesn't depends on the basis.", "CCSD(T)": "On BHandHLYP's determinant of the same state, in x2c-QZVPPall with diffuse s to f functions (on H, x2c-TZVPPall with diffuse s and p). The empty orbitals are cut to the natural ones with fillings over about 10⁻⁴, and MP2 adds the rest. The valence is correlated, with the outer core of groups 1 to 12 and the filled d shell of groups 13 and 14. It isn't extrapolated to a complete basis.", "shared_terms": "Every method's value includes the same spin–orbit shift, from two-component X2C with Boettger's screening, in a split-valence basis, with 30% exact and 70% non-collinear Slater exchange, whose spin part is scaled where a transition metal's spin would otherwise change. In tests that scaling itself lowered a state by up to 0.14 eV (2% of an ionisation energy), and which states had it isn't recorded. The shift can also miss much of a degenerate level's lowering, which matters most in small radicals of heavy metals. Adiabatic values and thresholds are for 0 K, with the same unscaled zero-point energies. Vertical ones have none. An affinity is positive where the anion lies below the neutral.", "neutrals_whose_search_was_refined_in_PBE0-D3(BJ)_in_dft": ["RhCl2", "CH3"]}, "checks_against_measurements": ["On 24 measured vertical ionisation energies of transition metals' compounds (d⁰ and d¹⁰ halides and oxides, metallocenes and two carbonyls), ωB97M-V is off by a mean of 0.22 eV (2.3%), which passes the limit of 5% that was set beforehand, as do its trends. It had no case like this one, so this counts as unchecked.", "On 23 measured adiabatic ionisation energies of transition metals' compounds (small oxides, carbonyls, Cp compounds and three monofluorides), ωB97M-V is off by a mean of 0.22 eV (2.9%), which passes the limit of 5% that was set beforehand, as do its trends. It had no case like this one, so this counts as unchecked.", "On 36 measured adiabatic electron affinities of transition metals' compounds (mostly oxides and carbonyls, with only two halides), ωB97M-V is off by a mean of 0.20 eV (9.8%), which passes the limit of 12% that was set beforehand, as do its trends. It had no case like this one, so this counts as unchecked.", "On 14 measured vertical detachment energies (two thirds of them of metal halides' closed-shell anions), ωB97M-V is off by a mean of 0.13 eV (2.7%), but that is too few to judge. It gave no value for 1 more. Its mean signed error is -2.0%, and its largest is 0.22 eV. Its differences between related molecules are 17% off, and 5 of the 5 that are clearly not zero have the right sign. The other methods' mean errors are PBE0-D3(BJ) 11.1% on 14, r²SCAN-D4 15.0% on 14, B2GP-PLYP-D3(BJ) 5.4% on 14, CCSD(T) 1.2% on 14.", "On 16 measured thresholds of dissociative ionisation (of halomethanes, three hydrides and three carbonyls), ωB97M-V is off by a mean of 0.25 eV (2.1%), which passes the limit of 3% that was set beforehand, as do its trends. It had no case like this one, so this counts as unchecked.", "Vertical affinities and the other thresholds have no check of their own."], "check_of_the_search": "120 of these molecules, of up to 25 atoms, were drawn at random and calculated again from other starts, with twice the search. Of 63 main-group ones, 59 kept their ionisation energies and adiabatic affinity within 0.05 eV (about 0.5% of an ionisation energy), and in 1 a value changed by over 0.2 eV or only one search found the ion. Of 57 with a transition metal, 54 kept their ionisation energies and adiabatic affinity within 0.05 eV (about 0.5% of an ionisation energy), and in none a value changed by over 0.2 eV or only one search found the ion.", "check_in_a_second_code": "Psi4 1.11 repeated ωB97M-V's single points for 56 small molecules drawn at random, from its own first guess and with no search for the electronic state. Of 99 adiabatic ionisation energies and affinities, 88 agree within 0.02 eV (about 0.2% of an ionisation energy, or 1% of an affinity), and 9 differ by over 0.1 eV. In 8 of those Psi4's total energies are the higher, as they would be if it stopped in a higher state. The median difference is 0.3 meV. ", "doubts": ["Some of these results are doubtful; see the notes after them."], "ionisation": {"vertical_ionisation_energy": {"eV": {"ωB97M-V": 9.77, "PBE0-D3(BJ)": 9.47, "r²SCAN-D4": 9.25, "B2GP-PLYP-D3(BJ)": 9.47, "CCSD(T)": 9.63}, "agreement": "They agree on its sign, and span 0.52 eV (5% of ωB97M-V's).", "of_which_eV": {"spin–orbit": 0.03}}, "adiabatic_ionisation_energy": {"eV": {"ωB97M-V": 9.52, "PBE0-D3(BJ)": 9.4, "r²SCAN-D4": 9.28, "B2GP-PLYP-D3(BJ)": 9.24, "CCSD(T)": 9.45}, "agreement": "They agree on its sign, and span 0.28 eV (3% of ωB97M-V's).", "of_which_eV": {"zero-point": 0.01, "spin–orbit": -0.03}}, "the_ion's_relaxation_from_the_neutral's_structure_in_ωB97M-V_eV": -0.2, "the_orbital_that_is_emptied_in_ωB97M-V": {"percent_on": {"Rh 4d": 69, "Cl 3p": 18, "Rh 5s": 8, "C 2p": 4}, "rms_radius_Å": 1.4, "without_that_electron_it_is_a": "quartet"}}, "attachment": {"vertical_electron_affinity": {"eV": {"ωB97M-V": 3.21, "PBE0-D3(BJ)": 3.0, "r²SCAN-D4": 2.85, "B2GP-PLYP-D3(BJ)": 3.24, "CCSD(T)": 3.18}, "agreement": "They agree on its sign, and span 0.39 eV (12% of ωB97M-V's).", "of_which_eV": {"spin–orbit": -0.02}}, "adiabatic_electron_affinity": {"eV": {"ωB97M-V": 3.41, "PBE0-D3(BJ)": 3.15, "r²SCAN-D4": 2.99, "B2GP-PLYP-D3(BJ)": 3.38, "CCSD(T)": 3.33}, "agreement": "They agree on its sign, and span 0.42 eV (12% of ωB97M-V's).", "of_which_eV": {"zero-point": 0.02, "spin–orbit": -0.01}}, "anion's_vertical_detachment_energy": {"eV": {"ωB97M-V": 3.54, "PBE0-D3(BJ)": 3.32, "r²SCAN-D4": 3.16, "B2GP-PLYP-D3(BJ)": 3.57, "CCSD(T)": 3.52}, "agreement": "They agree on its sign, and span 0.41 eV (12% of ωB97M-V's).", "of_which_eV": {"spin–orbit": -0.02}}, "the_ion's_relaxation_from_the_neutral's_structure_in_ωB97M-V_eV": -0.17, "the_extra_electron's_orbital_in_the_relaxed_anion_in_ωB97M-V": {"percent_on": {"Rh 4d": 78, "Cl 3p": 13, "Rh 5s": 6}, "rms_radius_Å": 1.4, "without_that_electron_it_is_a": "triplet"}}, "breaking": {"a_threshold_is": "The least energy that an electron has to bring, for two parts at rest in their lowest forms. An ion can appear later than that, since no barrier or rate of breaking is calculated, and attachment happens only at the molecule's resonances, which aren't calculated either. A negative threshold means that the step gives out energy. To break a bond into neutrals or an ion pair, an electron usually has to excite the molecule first, which can take several eV more than the energy given. Only the breaks that are listed were calculated, and another, such as one within a ligand or the loss of H2 or HX, may need less.", "breaks": [{"parts": [{"species": "RhCl2", "name": "rhodium dichloride", "spins": {"RhCl2": "quartet", "RhCl2⁺": "quintet", "RhCl2⁻": "triplet"}, "in_ωB97M-V_eV": {"adiabatic ionisation energy": 10.34, "adiabatic electron affinity": 3.38}}, {"species": "CH3", "name": "methyl radical", "spins": {"CH3": "doublet", "CH3⁺": "singlet", "CH3⁻": "singlet"}, "in_ωB97M-V_eV": {"adiabatic ionisation energy": 9.74, "adiabatic electron affinity": 0.05}}], "thresholds": [{"bond dissociation energy at 0 K": "RhMeCl2 → RhCl2 + CH3", "eV": {"ωB97M-V": 1.85, "PBE0-D3(BJ)": 1.94, "r²SCAN-D4": 2.12, "B2GP-PLYP-D3(BJ)": 2.02, "CCSD(T)": 2.05}, "agreement": "They agree on its sign, and span 0.27 eV (15% of ωB97M-V's).", "of_which_eV": {"zero-point": -0.18, "spin–orbit": 0.02}}, {"dissociative ionisation": "e⁻ + RhMeCl2 → RhCl2⁺ + CH3 + 2 e⁻", "eV": {"ωB97M-V": 12.19, "PBE0-D3(BJ)": 11.94, "r²SCAN-D4": 11.79, "B2GP-PLYP-D3(BJ)": 11.93, "CCSD(T)": 12.18}, "agreement": "They agree on its sign, and span 0.40 eV (3% of ωB97M-V's).", "of_which_eV": {"zero-point": -0.18, "spin–orbit": -0.02}, "dissociation_energy_of_RhMeCl2⁺_into_these_in_ωB97M-V_eV": 2.68}, {"dissociative ionisation": "e⁻ + RhMeCl2 → RhCl2 + CH3⁺ + 2 e⁻", "eV": {"ωB97M-V": 11.59, "PBE0-D3(BJ)": 11.93, "r²SCAN-D4": 12.27, "B2GP-PLYP-D3(BJ)": 11.79, "CCSD(T)": 11.86}, "agreement": "They agree on its sign, and span 0.68 eV (6% of ωB97M-V's).", "of_which_eV": {"zero-point": -0.14, "spin–orbit": 0.02}, "dissociation_energy_of_RhMeCl2⁺_into_these_in_ωB97M-V_eV": 2.07}, {"dissociative attachment": "e⁻ + RhMeCl2 → RhCl2⁻ + CH3", "eV": {"ωB97M-V": -1.53, "PBE0-D3(BJ)": -1.24, "r²SCAN-D4": -1.07, "B2GP-PLYP-D3(BJ)": -1.44, "CCSD(T)": -1.33}, "agreement": "They agree on its sign, and span 0.46 eV (30% of ωB97M-V's).", "of_which_eV": {"zero-point": -0.19, "spin–orbit": 0.0}, "dissociation_energy_of_RhMeCl2⁻_into_these_in_ωB97M-V_eV": 1.88}, {"dissociative attachment": "e⁻ + RhMeCl2 → RhCl2 + CH3⁻", "eV": {"ωB97M-V": 1.8, "PBE0-D3(BJ)": 2.01, "r²SCAN-D4": 2.25, "B2GP-PLYP-D3(BJ)": 2.07, "CCSD(T)": 2.0}, "agreement": "They agree on its sign, and span 0.45 eV (25% of ωB97M-V's).", "of_which_eV": {"zero-point": -0.21, "spin–orbit": 0.02}, "dissociation_energy_of_RhMeCl2⁻_into_these_in_ωB97M-V_eV": 5.21}, {"ion pair": "e⁻ + RhMeCl2 → RhCl2⁻ + CH3⁺ + e⁻", "eV": {"ωB97M-V": 8.21, "PBE0-D3(BJ)": 8.76, "r²SCAN-D4": 9.08, "B2GP-PLYP-D3(BJ)": 8.33, "CCSD(T)": 8.48}, "agreement": "They agree on its sign, and span 0.87 eV (11% of ωB97M-V's).", "of_which_eV": {"zero-point": -0.15, "spin–orbit": 0.0}}]}, {"parts": [{"species": "RhMeCl", "name": "chloro(methyl)rhodium", "spins": {"RhMeCl": "doublet", "RhMeCl⁺": "triplet", "RhMeCl⁻": "triplet"}, "in_ωB97M-V_eV": {"adiabatic ionisation energy": 8.78, "adiabatic electron affinity": 2.14}}, {"species": "Cl", "name": "chlorine atom", "spins": {"Cl": "doublet", "Cl⁺": "triplet", "Cl⁻": "singlet"}, "in_ωB97M-V_eV": {"adiabatic ionisation energy": 12.99, "adiabatic electron affinity": 3.59}}], "thresholds": [{"bond dissociation energy at 0 K": "RhMeCl2 → RhMeCl + Cl", "eV": {"ωB97M-V": 2.86, "PBE0-D3(BJ)": 3.04, "r²SCAN-D4": 3.38, "B2GP-PLYP-D3(BJ)": 2.86, "CCSD(T)": 3.02}, "agreement": "They agree on its sign, and span 0.52 eV (18% of ωB97M-V's).", "of_which_eV": {"zero-point": -0.06, "spin–orbit": -0.04}}, {"dissociative ionisation": "e⁻ + RhMeCl2 → RhMeCl⁺ + Cl + 2 e⁻", "eV": {"ωB97M-V": 11.64, "PBE0-D3(BJ)": 11.66, "r²SCAN-D4": 11.86, "B2GP-PLYP-D3(BJ)": 11.62, "CCSD(T)": 11.73}, "agreement": "They agree on its sign, and span 0.24 eV (2% of ωB97M-V's).", "of_which_eV": {"zero-point": -0.05, "spin–orbit": -0.06}, "dissociation_energy_of_RhMeCl2⁺_into_these_in_ωB97M-V_eV": 2.12}, {"dissociative ionisation": "e⁻ + RhMeCl2 → RhMeCl + Cl⁺ + 2 e⁻", "eV": {"ωB97M-V": 15.85, "PBE0-D3(BJ)": 16.01, "r²SCAN-D4": 16.41, "B2GP-PLYP-D3(BJ)": 15.75, "CCSD(T)": 15.92}, "agreement": "They agree on its sign, and span 0.66 eV (4% of ωB97M-V's).", "of_which_eV": {"zero-point": -0.06, "spin–orbit": -0.01}, "dissociation_energy_of_RhMeCl2⁺_into_these_in_ωB97M-V_eV": 6.33}, {"dissociative attachment": "e⁻ + RhMeCl2 → RhMeCl⁻ + Cl", "eV": {"ωB97M-V": 0.72, "PBE0-D3(BJ)": 1.01, "r²SCAN-D4": 1.35, "B2GP-PLYP-D3(BJ)": 0.77, "CCSD(T)": 0.85}, "agreement": "They agree on its sign, and span 0.63 eV (88% of ωB97M-V's).", "of_which_eV": {"zero-point": -0.12, "spin–orbit": -0.05}, "dissociation_energy_of_RhMeCl2⁻_into_these_in_ωB97M-V_eV": 4.12}, {"dissociative attachment": "e⁻ + RhMeCl2 → RhMeCl + Cl⁻", "eV": {"ωB97M-V": -0.73, "PBE0-D3(BJ)": -0.48, "r²SCAN-D4": -0.19, "B2GP-PLYP-D3(BJ)": -0.64, "CCSD(T)": -0.5}, "agreement": "They agree on its sign, and span 0.54 eV (74% of ωB97M-V's).", "of_which_eV": {"zero-point": -0.06, "spin–orbit": 0.0}, "dissociation_energy_of_RhMeCl2⁻_into_these_in_ωB97M-V_eV": 2.68}, {"ion pair": "e⁻ + RhMeCl2 → RhMeCl⁺ + Cl⁻ + e⁻", "eV": {"ωB97M-V": 8.05, "PBE0-D3(BJ)": 8.14, "r²SCAN-D4": 8.29, "B2GP-PLYP-D3(BJ)": 8.12, "CCSD(T)": 8.21}, "agreement": "They agree on its sign, and span 0.24 eV (3% of ωB97M-V's).", "of_which_eV": {"zero-point": -0.05, "spin–orbit": -0.02}}]}], "notes": ["In ωB97M-V the lowest dissociative ionisation here is e⁻ + RhMeCl2 → RhCl2 + CH3⁺ + 2 e⁻, at 11.59 eV. Another is lower in PBE0-D3(BJ), r²SCAN-D4, B2GP-PLYP-D3(BJ) and CCSD(T).", "In ωB97M-V the lowest dissociative attachment here is e⁻ + RhMeCl2 → RhCl2⁻ + CH3, at -1.53 eV. It's the lowest in the other methods too."]}, "structures": [{"species": "RhMeCl2", "spin": "triplet", "⟨S²⟩_in_ωB97M-V": 2.01, "spins_relaxed": ["singlet", "triplet", "quintet"], "electronic_energies_of_other_low_spins_over_this_one_eV": {"singlet": {"ωB97M-V": 0.07, "PBE0-D3(BJ)": 0.18, "r²SCAN-D4": 0.26, "B2GP-PLYP-D3(BJ)": -0.07}}, "starts_relaxed": {"by the learned potential": 58, "by DFT": 15}, "in_ωB97X-D3(BJ)": {"parts": [{"part": "Rh", "count": 1, "Hirshfeld_charge_e": 0.47, "Hirshfeld_spin": 1.61}, {"part": "Me", "count": 1, "distances_Å": {"Rh–C": 2.007}, "Hirshfeld_charge_e": 0.0, "Hirshfeld_spin": -0.02}, {"part": "Cl", "count": 2, "distances_Å": {"Rh–Cl": 2.209}, "Hirshfeld_charge_e": -0.24, "Hirshfeld_spin": 0.2}], "angles_degrees": {"C–Rh–Cl": [95, 98], "Cl–Rh–Cl": [167]}, "zero_point_energy_eV": 1.053, "harmonic_wavenumbers_cm⁻¹": "43 109 117 171 349 424 562 756 811 1248 1438 1457 3083 3192 3232", "atoms_Å": "Rh 0.000 0.000 0.000; C 1.567 -1.252 0.081; H 2.408 -0.633 0.393; H 1.682 -1.624 -0.936; H 1.356 -2.047 0.789; Cl -1.219 -1.111 1.469; Cl 0.826 1.408 -1.484"}}, {"species": "RhMeCl2⁺", "spin": "doublet", "⟨S²⟩_in_ωB97M-V": 0.76, "spins_relaxed": ["doublet", "quartet", "sextet"], "electronic_energies_of_other_low_spins_over_this_one_eV": {"quartet": {"ωB97M-V": 0.08, "PBE0-D3(BJ)": -0.09, "r²SCAN-D4": -0.15, "B2GP-PLYP-D3(BJ)": 0.08}}, "starts_relaxed": {"by the learned potential": 48, "by DFT": 14}, "in_ωB97X-D3(BJ)": {"parts": [{"part": "Rh", "count": 1, "Hirshfeld_charge_e": 0.71, "Hirshfeld_spin": 0.7}, {"part": "Me", "count": 1, "distances_Å": {"Rh–C": 1.993}, "Hirshfeld_charge_e": 0.19, "Hirshfeld_spin": -0.02}, {"part": "Cl", "count": 1, "distances_Å": {"Rh–Cl": 2.103}, "Hirshfeld_charge_e": 0.08, "Hirshfeld_spin": 0.22}, {"part": "Cl", "count": 1, "distances_Å": {"Rh–Cl": 2.123}, "Hirshfeld_charge_e": 0.03, "Hirshfeld_spin": 0.1}], "angles_degrees": {"C–Rh–Cl": [99], "Cl–Rh–Cl": [103]}, "zero_point_energy_eV": 1.059, "harmonic_wavenumbers_cm⁻¹": "114 117 137 188 442 474 538 736 828 1271 1397 1434 3031 3146 3235", "atoms_Å": "Rh 0.000 0.000 0.000; C 0.034 0.776 -1.835; H 0.177 -0.134 -2.431; H 0.920 1.418 -1.818; H -0.885 1.309 -2.061; Cl -1.923 -0.849 -0.051; Cl -0.275 1.780 1.124"}}, {"species": "RhMeCl2⁻", "spin": "doublet", "⟨S²⟩_in_ωB97M-V": 0.76, "spins_relaxed": ["doublet", "quartet"], "starts_relaxed": {"by the learned potential": 26, "by DFT": 7}, "in_ωB97X-D3(BJ)": {"parts": [{"part": "Rh", "count": 1, "Hirshfeld_charge_e": 0.14, "Hirshfeld_spin": 0.92}, {"part": "Me", "count": 1, "distances_Å": {"Rh–C": 1.991}, "Hirshfeld_charge_e": -0.24, "Hirshfeld_spin": -0.04}, {"part": "Cl", "count": 2, "distances_Å": {"Rh–Cl": 2.307}, "Hirshfeld_charge_e": -0.45, "Hirshfeld_spin": 0.06}], "angles_degrees": {"C–Rh–Cl": [93, 94], "Cl–Rh–Cl": [172]}, "zero_point_energy_eV": 1.03, "harmonic_wavenumbers_cm⁻¹": "23i 67 133 179 286 333 598 761 824 1236 1461 1464 3027 3109 3132", "atoms_Å": "Rh 0.000 0.000 0.000; C -0.190 0.906 -1.763; H -1.189 0.681 -2.153; H 0.568 0.530 -2.454; H -0.090 1.986 -1.627; Cl 1.036 -1.865 -0.877; Cl -1.035 1.713 1.150"}}], "notes_on_the_results": {"doubts": ["The methods disagree on the spin of RhMeCl2: the singlet is lower in B2GP-PLYP-D3(BJ), by up to 0.07 eV. The relaxed RhMeCl2 is taken as the triplet in every method.", "The methods disagree on the spin of RhMeCl2⁺: the quartet is lower in PBE0-D3(BJ) and r²SCAN-D4, by up to 0.15 eV. The relaxed RhMeCl2⁺ is taken as the doublet in every method.", "The methods disagree on the spin of RhCl2⁺: the triplet is lower in ωB97M-V, by up to 0.05 eV. The relaxed RhCl2⁺ is taken as the quintet in every method."]}, "run_times": ["search over shapes, conformers and spins, with the learned potential OrbMol-v2, 2 runs (6 to 7 atoms): 20 to 29 s each on 4 vCPUs (AMD EPYC).", "ωB97X-D3(BJ) relaxations of a neutral species, with its vibrations, and its single points in four functionals and with spin–orbit coupling, and its ions at that structure, its Hartree–Fock orbitals and its dipole in small fields, in PySCF, 5 runs (1 to 7 atoms): 20 to 2,050 s each on 4 vCPUs (AMD EPYC, Intel Xeon).", "CCSD(T) in a quadruple-zeta basis, in PySCF, 6 runs (7 atoms): 538 to 2,695 s each on 16 vCPUs (AMD EPYC, Intel Xeon).", "search over the ions' shapes, conformers and spins, with the learned potential OrbMol-v2, 4 runs (3 to 7 atoms): 24 to 39 s each on 4 vCPUs (AMD EPYC).", "ωB97X-D3(BJ) relaxations of a cation, with its vibrations, and its single points in four functionals and with spin–orbit coupling, in PySCF, 5 runs (1 to 7 atoms): 14 to 1,446 s each on 4 vCPUs (AMD EPYC).", "ωB97X-D3(BJ) relaxations of an anion, with its vibrations, and its single points in four functionals and with spin–orbit coupling, in PySCF, 5 runs (1 to 7 atoms): 13 to 1,402 s each on 4 vCPUs (AMD EPYC, Intel Xeon).", "CCSD(T) in a quadruple-zeta basis, in PySCF, 12 runs (3 to 6 atoms): 193 to 671 s each on 8 vCPUs (AMD EPYC, Intel Xeon).", "CCSD(T) in a quadruple-zeta basis, in PySCF, 6 runs (1 to 4 atoms): 6 to 14 s each on 4 vCPUs (AMD EPYC)."]}